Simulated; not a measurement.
{"formula": "GaAlN2", "space_group": "P-4m2", "property": "self-trapping of a carrier as a small polaron", "of": {"carrier": "hole"}, "method": {"name": "r²SCAN supercell at one k-point, searched from several distortions in PBEsol, with the carrier's self-interaction avoided by taking its energy from an orbital of the distorted, neutral cell and its forces from a run with a twentieth of it", "program": "VASP 6.6.1, with our DFT code for the permittivities", "known_error": "In 34 cases in oxides and halides, of which only three were free holes, it agreed with measurement on whether a carrier traps itself."}, "notes": ["A starting distortion around a single atom was calculated for N, and for no other element.", "The remaining notes are on the crystal's structure and ground state.", "The gap in r²SCAN is typically 20 to 30% too narrow, by our tests."], "caution": "The crystal's structure or ground state is in some doubt; see the notes after the results.", "structure": {"cell": {"a": 3.139, "c": 4.423}, "sites": [["Ga", "1a", 0, 0, 0], ["Al", "1c", 0.5, 0.5, 0.5], ["N", "2g", 0, 0.5, 0.2609]], "relaxed_in": "r²SCAN", "starting_structure": "a calculated one from the Open Quantum Materials Database"}, "values": {"trapping_energy_eV": 0.0}, "ground_state": {"method": "r²SCAN", "program": "our DFT code", "energy_above_hull_meV_per_atom": 16, "magnetic_order": "none"}, "notes_on_the_results": {"notes": ["The supercell has 72 atoms, and its images lie 9.9 Å apart. In that cell, at one mean-value k-point, away from Γ, VASP relaxed one starting distortion with PBEsol, in which it never bound the hole, and then that one with r²SCAN. In r²SCAN, at that k-point, the undistorted cell's highest filled orbital is 84% on N and 16% on Ga, counting only what lies within spheres about the atoms.", "No self-trapped hole was found. From the likeliest starting structure it spread too far to count as localised in both functionals, even when the forces that it exerts on the atoms were artificially increased. So the trapping energy is given as 0. A large polaron, wider than the cell, isn't ruled out.", "The remaining notes are on the crystal's structure and ground state.", "Another structure of this formula, one from the Materials Project in space group P3m1, lies 8 meV per atom below the crystal."]}, "run_times": {"this_property": ["Our DFT code, r²SCAN single point (4 atoms, 192 k-points): 4 s on 4 vCPUs (Intel Xeon).", "Our DFT code, r²SCAN DFPT Γ-point phonons, permittivity and Born charges with their ground state (4 atoms, 192 k-points, further k-points of its own for the field's response): 11 s on 4 vCPUs (AMD EPYC).", "pydefect, finite-size charge corrections, 2 runs: 2 s each on 4 vCPUs (AMD EPYC)."]}}